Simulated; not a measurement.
{"formula": "SrInIO6", "space_group": "P-31c", "property": "band gap", "method": {"name": "HSE06, without phonons or spin–orbit coupling, but for the values that name the coupling", "program": "dft", "known_error": "In our tests on crystals other than halides to which it gave 4 to 6 eV, HSE06 missed 14 measured band gaps by 0.4 eV on average, nearly always too narrow, and 28 edges of absorption by as much, either way."}, "notes": ["HSE06's band edges were sought on its k-mesh, at points where the ground state's bands lie at or near their edges, and where its own levels pointed to a narrower gap. So a place that symmetry doesn't fix is usually taken from those bands, and is only rough.", "The change that spin–orbit coupling makes to the gap is from HSE06 made self-consistent with it.", "Coordinates of k are in the reciprocal axes of the conventional cell."], "values": {"band_gap_eV": 4.18, "gap_type": "indirect", "valence_top_at": "near k = (0.34, 0.32, 0.49)", "conduction_bottom_at": "Γ", "least_direct_gap_eV": 4.25, "least_direct_gap_at": "Γ", "band_gap_with_spin_orbit_eV": 4.19, "least_direct_gap_with_spin_orbit_eV": 4.25}, "structure": {"cell": {"a": 5.412, "c": 10.489}, "sites": [["Sr", "2b", 0, 0, 0], ["In", "2c", "1/3", "2/3", 0.25], ["I", "2d", "2/3", "1/3", 0.25], ["O", "12i", 0.0384, 0.3915, 0.6466]], "relaxed_in": "r²SCAN", "starting_structure": "a calculated one from the Alexandria database"}, "ground_state": {"method": "r²SCAN", "program": "dft", "energy_above_hull_meV_per_atom": 0, "band_gap_eV": 3.03, "band_gap_with_spin_orbit_eV": 3.04, "magnetic_order": "none"}, "run_times": {"this_property": ["HSE06 single point with band energies, 2 runs (18 atoms, bands at 1 k-point): 12 s (32 k-points) and 18 s (18 k-points) on 16 vCPUs (AMD EPYC).", "HSE06+SOC single point with band energies (18 atoms, 18 k-points, bands at 1 k-point): 94 s on 16 vCPUs (Intel Xeon).", "Together these used 33 vCPU-minutes."]}}